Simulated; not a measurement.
{"fragment": "SiHF3", "formula": "SiHF3", "face": "Mo(321)", "about": "Part of a network of reactions for the thermal atomic layer deposition of Mo on itself. The slab was cut from the crystal at rev-vdW-DF2's lattice (a = 3.149 Å), and is 8.2 Å thick, with its lowest 45% of atoms held. It has narrow (110) terraces, between close-packed steps. In rev-vdW-DF2's tests of this slab with Cl, CO and an adatom, a finer k-mesh than the energies' moved an energy of adsorption by up to 0.02 eV (0.9%), a wider cell (where the site was the same) by 0.010 eV (0.5%), and more held layers by 0.007 eV (0.4%), where the percentages are of those energies' mean size.", "method": "Plane-wave PAW DFT. rev-vdW-DF2 made the structures and vibrations, from starts that learned potentials proposed, and r²SCAN+rVV10, optB88-vdW and RPBE are single points on those structures. optB88-vdW is close kin to rev-vdW-DF2, so their agreement shows little, and RPBE has no dispersion, so it binds large fragments too weakly. A star marks what is adsorbed. Each fragment is alone in its cell on a clean face, where a film that grows is crowded and rough. Energies are electronic, with no zero-point energy unless they say so. The slab is Mo66, with its lowest 30 atoms held, in a cell of 1.11 nm² by 27.5 Å, with a dipole correction. Its k-mesh is 2×2 shifted for structures and 3×3 for energies, which are extrapolated from a Gaussian smearing of 0.2 eV. Each energy had a search for lower electronic states. rev-vdW-DF2's also tested for a magnet, and the other methods have spin only where it found one. Free molecules and solids were relaxed in rev-vdW-DF2 too, in cells and meshes of their own, and each method has one cutoff for them and the slab. Atoms count as bonded within 1.22 times the sum of their covalent radii plus 0.1 Å, and hollows of different stacking aren't told apart. Wavenumbers are with the slab held still, so by the reduced mass the stretch of a bond to one of its atoms is too low, by up to about half where that atom is much the lighter.", "search": "The learned potential PET-MAD relaxed 112 starts, which were made by bringing the free molecule down onto the face, so a form that lies behind a barrier isn't among them. It then tried 64 changes to the lowest. Another learned potential relaxed 144 more starts. DFT relaxed 5 of the proposed structures.", "known_errors": ["Against 9 binding energies of H, O and small molecules on Ru, Rh and Ir, derived from measurements, the mean absolute error was 0.33 eV (29% of the mean size) in rev-vdW-DF2, 0.49 (43%) in r²SCAN+rVV10, 0.33 (29%) in optB88-vdW and 0.29 (25%) in RPBE. In rev-vdW-DF2, all of them were too strong. RPBE's error is mostly that of NH₃ and two alkanes, which it binds too weakly or not at all. In rev-vdW-DF2, 7 differences between them of over 0.2 eV (0.61 on average) were 25% off, and 100% had the right sign. So rev-vdW-DF2 missed our pass mark (0.2 eV and 25%, with differences under 50% off and 85% right in sign). Trends between faces are barely tested. No measured case had a halogen, a precursor or a large ligand, or was on Mo or a compound.", "A random 75 early fragments were searched again, about three times as hard and from another seed. In rev-vdW-DF2 that found a state over 0.1 eV lower (3% of a mean formation energy) in 6 of them, by at most 0.8 eV. The larger ones among them had had about 50 to 65 starts on PET-MAD, where later ones have 112."], "first_starts_that_became_something_else_on_PET-MAD": {"SiF3* + H*": 51}, "adsorption_energy_eV": {"reaction": "SiHF3(g) → SiHF3*", "rev-vdW-DF2": -0.37, "r²SCAN+rVV10": -0.56, "optB88-vdW": -0.43, "RPBE": 0.14, "range": "0.70 eV, 187% of their mean size (0.19 eV without RPBE)", "signs": "differ, but only by RPBE's"}, "formation_energy_eV": {"reaction": "3 HF(g) + SiH4(g) → SiHF3* + 3 H2(g)", "rev-vdW-DF2": -4.28, "r²SCAN+rVV10": -4.71, "optB88-vdW": -4.5, "RPBE": -3.38, "range": "1.33 eV, 32% of their mean size (0.43 eV without RPBE)", "signs": "agree"}, "desorption": {"about": "Whole, by detailed balance with an ideal gas, assuming that every collision sticks with no barrier, on 15 sites a nm². It may react sooner. The adsorbate's atoms vibrate harmonically on a rigid slab, with imaginary modes and those under 50 cm⁻¹ raised to that, which understates the entropy of what is loosely bound.", "°C": [200, 300, 400], "rev-vdW-DF2_zero_point_change_on_adsorbing_eV": 0.01, "free_energy_of_adsorption_at_10_Pa_eV": {"rev-vdW-DF2": [0.76, 0.99, 1.2], "r²SCAN+rVV10": [0.57, 0.79, 1.01], "optB88-vdW": [0.7, 0.92, 1.14]}, "log10_rate_constant_per_s": {"rev-vdW-DF2": [12.1, 12.6, 12.9], "r²SCAN+rVV10": [10.0, 10.9, 11.4], "optB88-vdW": [11.4, 12.0, 12.4], "range": [2.1, 1.7, 1.5]}, "unbound_at_this_structure_or_too_weakly_bound_for_a_rate_in": ["RPBE"]}, "in_rev-vdW-DF2": {"bonded": "no bond to the slab", "bonds_to_the_slab_Å": "none, and the nearest contact is 2.57 Å", "own_bonds_Å": {"F1–Si2": 1.58, "Si2–H3": 1.46, "Si2–F4": 1.61, "Si2–F5": 1.61}, "bader_charge_e": -0.11, "bader_charges_e": {"F1": -0.83, "Si2": 3.12, "H3": -0.64, "F4": -0.88, "F5": -0.88}, "work_function_eV": {"clean": 4.45, "with_it": 4.25}, "largest_move_of_a_slab_atom_Å": 0.07, "wavenumbers_cm-1": "31 34 58 59 77 87 272 295 382 741 756 772 858 928 2296", "poses_and_their_eV_above_it_on_the_structures_mesh": [["no bond to the slab", 0.0], ["no bond to the slab", 0.05]], "structure_Å": "F1 0.00 0.00 4.46; Si2 -0.04 -0.02 2.88; H3 0.90 0.94 2.29; F4 0.26 -1.54 2.45; F5 -1.57 0.26 2.46"}, "doubts": ["Some of these results are doubtful; see the notes after them."], "notes_on_the_results": {"doubts": ["In DFT 1 of its 5 starts didn't stay whole, and the lowest of those became SiF3* + H*, so this minimum may be a high and short-lived one, whose energy is no guide to how strongly the face binds it."]}, "run_times": ["a search for a fragment's poses with the learned potential PET-MAD (71 atoms): 682 s on 16 vCPUs (Intel Xeon).", "relaxations with a learned potential, and not DFT (71 atoms): 40 s on one shared H100.", "rev-vdW-DF2 relaxation of a slab, 6 runs (66 to 71 atoms): 29 to 615 s each on 16 vCPUs (AMD EPYC, Intel Xeon).", "rev-vdW-DF2 single point on a slab, with a search for lower electronic states, 3 runs (66 to 71 atoms): 27 to 1,033 s each on 16 vCPUs (AMD EPYC, Intel Xeon).", "r²SCAN+rVV10 single point on a slab, with a search for lower electronic states, 2 runs (66 to 71 atoms): 185 to 375 s each on 16 vCPUs (AMD EPYC, Intel Xeon).", "optB88-vdW single point on a slab, with a search for lower electronic states, 2 runs (66 to 71 atoms): 40 to 68 s each on 16 vCPUs (AMD EPYC).", "RPBE single point on a slab, with a search for lower electronic states, 2 runs (66 to 71 atoms): 35 to 53 s each on 16 vCPUs (AMD EPYC).", "rev-vdW-DF2 force constants of an adsorbate by finite differences in the DFT code (71 atoms): 994 s on 16 vCPUs (Intel Xeon)."]}